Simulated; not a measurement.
{"formula": "SrF3", "space_group": "P2_1/m", "property": "effective masses", "method": {"name": "r²SCAN without spin–orbit coupling or phonons, as the bare bands' conductivity masses, averaged over each edge's carriers at 300 K", "program": "The DFT code and BoltzTraP2 26.3.1"}, "notes": ["A carrier's mass is the harmonic mean over directions.", "The distance to the next band is the least at one k-point, among the states within 0.1 eV of the edge.", "The moments are held in their order, which a real crystal may have lost at 300 K. Another order, even of nearly the same energy, can halve or double a heavy mass.", "Values are capped at 50 mₑ. A heavier mass is only rough, and the interpolation's noise can make it far too light.", "The remaining notes are on the crystal's structure and ground state.", "Where the moments lie on non-metals, the gap in r²SCAN can be far narrower than a hybrid functional's.", "r²SCAN can choose the wrong magnetic order, or give one to a crystal that really has none."], "caution": "Some of these results are doubtful; see the notes after them.", "values": {"electron_mass_mₑ": 3.7, "electron_masses_by_direction_mₑ": {"along a": 1.3, "along b": "over 50", "normal to the ab plane": "over 50"}, "electron_density_of_states_mass_mₑ": 11, "effective_density_of_conduction_states_at_300_K_per_cm3": 9.1e+20, "distance_to_the_next_conduction_band_of_its_spin_eV": 0.0, "hole_mass_mₑ": 7.1, "hole_masses_by_direction_mₑ": {"at 15° from a": 4.6, "at 15° from the normal to the ab plane": 9.4, "along b": 9.7}, "hole_density_of_states_mass_mₑ": 5.8, "effective_density_of_valence_states_at_300_K_per_cm3": 3.5e+20, "distance_to_the_next_valence_band_of_its_spin_eV": 0.02}, "structure": {"cell": {"a": 4.307, "b": 4.158, "c": 6.255, "beta": 94.63}, "sites": [["Sr", "2e", 0.2259, 0.25, 0.2834], ["F", "2e", 0.0874, 0.25, 0.8717], ["F", "2e", 0.5362, 0.25, 0.8744], ["F", "2e", 0.747, 0.25, 0.4673]], "relaxed_in": "r²SCAN", "starting_structure": "a calculated one from the Materials Project"}, "ground_state": {"method": "r²SCAN", "program": "dft", "energy_above_hull_meV_per_atom": 48, "magnetic_order": "antiferromagnetic"}, "notes_on_the_results": {"notes": ["Electrons: 1.27 mₑ along a, 51 along b and 540 normal to the ab plane, with a harmonic mean of 3.71. Their density-of-states mass, with all bands and valleys, is 11.0 mₑ. At the edge's own wavevector, the next band of its spin lies 0.04 eV higher. Among the states within 0.1 eV of the edge, that vertical distance falls to zero.", "The gap of these bands, 2.02 eV, is well under HSE06's, 3.96, so their edges may be other states than the real ones, or have other shapes.", "The magnetic cell is twice as large as the crystal's primitive cell. That folds the bands, so the next band can be the same one, brought from another wavevector.", "The remaining notes are on the crystal's structure and ground state.", "Learned potentials relaxed some other structures of this formula and put them higher, and DFT didn't calculate them, so one may still be lower."], "on_the_method": {"known_error": "We have no test on magnets or on bands as narrow as its electrons' and holes', whose masses depend strongly on the functional, and whose real carriers often hop as small polarons."}}, "run_times": {"this_property": ["r²SCAN single point with band energies, 5 runs (16 atoms, 180 k-points, spin-polarised): from 13 s (bands at 74 k-points) to 35 s (bands at 320 k-points) on 16 vCPUs (AMD EPYC), summing to 2.0 min.", "BoltzTraP2, band interpolation and Boltzmann transport (16 atoms, 26 bands, 597 irreducible k-points): 11 s on 4 vCPUs (AMD EPYC).", "Together these used 34 vCPU-minutes."]}}